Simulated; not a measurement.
{"material": "amorphous SiO₂/largely crystalline HfO₂ with an oxide layer of 50% Dy and 50% Nb", "family": "dipole layers between amorphous silica and largely crystalline hafnia", "design": {"dopant": "Dy", "codopant": "Nb", "share": 50}, "added_cations_1e14_per_cm2": {"Dy": 3.63, "Nb": 3.63}, "method": "Learned potentials made this structure. NEP89 quenched the two films, and PET-MAD relaxed them, and then, with every mass set to 25 u, melted the middle of the stack at 5000 K, held it at 3200 K for 4.5 ps, cooled it to 1400 K in 9 ps and then to 100 K, and relaxed it. r²SCAN in our DFT code at 500 eV (PAW, Γ point, dipole correction) then relaxed it for up to 12 steps, towards 0.12 eV/Å. Atoms tagged 0 stayed where the potentials put them, and those tagged 2 moved as one body. The undoped stacks' and crystalline oxides' values were calculated beforehand in our DFT code, with the same PAW files. A threshold shift is the vacuum step of a blank, which is the same stack with a layer of HfO₂, less this stack's. The learned potential is poor for open 4f shells, so it melted Y in place of Dy, and only the DFT relaxation tells the two apart. There Dy is trivalent, with its 4f electrons held in the core, so their levels are left out of the gap.", "check_against_measurements": "This method missed its check: for six elements, differences between mean shifts were 0.32 V off, where 0.25 was allowed and predicting no change gives 0.44. That supports a large change's direction, and not its size. The other quantities are unchecked. Measured with Dy alone, in other stacks: about −0.25 V from a 1 nm cap, of which an unknown share reached the interface (Van Elshocht et al., Journal of Vacuum Science and Technology B 27, 209, 2009). No measured shift was compared for Nb.", "limits": "There is no silicon channel, gate metal or fixed charge, and the layer was put at the interface by hand. The potentials have no explicit long-range electrostatics. PET-MAD's energies favour large dipoles more than r²SCAN's do, so it probably exaggerates differences between layers. The slab's free faces can set its gap. The melt's height is fixed by an assumed volume for each oxide, which the added thickness mostly repeats.", "note": "This is one small glass. Its step scatters from glass to glass by 0.6 to 1.2 V, depending on the layer, so only the mean of many is a prediction. A state's shares are as our DFT code divides it among the atoms, and another division would give other shares.", "caution": "Some of these results are doubtful; see the notes after them.", "zero_of_the_shifts": "The blank only adds HfO₂ to HfO₂, which should shift nothing, yet its vacuum step lies 0.26 ± 0.05 V from that of the stack with no layer, for an unknown cause. So the zero of these shifts is unsure by about that much, and those from the blank were mostly more negative than the measured ones.", "threshold_shift_of_all_cells_V": {"mean": -0.308, "standard_error": 0.074, "cells": 126, "mean_from_the_stack_with_no_layer": -0.041}, "r2SCAN": {"vacuum_step_hafnia_less_silica_eV": -1.464, "slab_gap_eV": 3.535, "highest_filled_state_shares": {"O": 0.94, "Si": 0.02, "Hf": 0.0, "Nb": 0.01, "Dy": 0.01}, "lowest_empty_state_shares": {"O": 0.31, "Si": 0.0, "Hf": 0.04, "Nb": 0.61, "Dy": 0.03}, "threshold_shift_V": -0.539, "largest_force_left_eV_per_angstrom": 0.086, "dopants": {"Dy": {"effective_coordination_number": 5.63, "oxygen_bond_angstrom": 2.267, "share_of_its_oxygens_on_Si": 0.45, "share_of_its_oxygens_on_Hf": 0.32}, "Nb": {"effective_coordination_number": 4.75, "oxygen_bond_angstrom": 1.938, "share_of_its_oxygens_on_Si": 0.28, "share_of_its_oxygens_on_Hf": 0.39}}, "Si_O_Si_bridges": 43, "oxygens_on_one_Si": 10, "O_O_bonds": 0}, "structure_from_the_learned_potentials": {"cell_angstrom": [10.5, 10.5, 30.0], "elements": "O O Si O Si Si Si O O O O Si O O O O O O O Si O Si O Si O Si Si O O Si O Si O O O O O Si O O Si O Si Si O O Si O O O O Si Si O O O Si O Si O O O O O O O O Si O Si Si O Hf O O Hf O Hf O O Hf O Hf O O O O O Hf Hf O O Hf O O O O Hf O O Hf O O O O O O O Hf Hf O O O O Hf O Hf O Hf Hf O O Hf Hf Hf O O Hf O O Hf O Hf O O O O Hf O Hf O O O O O O Nb O Nb O Nb O O Dy O Dy O O Dy O O O Nb O O O O Dy", "tags": "011100011011011010010101011011011011110001000101111110110001100010011101221111111222212112211211212112111122122121222221122211212222211122112121111111111111111111111111", "positions_angstrom": [[1.367, 3.552, 9.112], [1.133, 5.572, 10.669], [6.952, 4.797, 9.589], [5.416, 3.013, 11.466], [2.68, 0.043, 7.317], [1.785, 3.06, 7.616], [7.221, 2.867, 6.001], [5.048, 7.408, 13.027], [9.078, 9.779, 11.1], [1.906, 1.447, 7.549], [6.435, 9.079, 11.472], [4.953, 8.638, 11.966], [5.672, 4.278, 8.704], [4.646, 5.871, 17.412], [8.198, 5.637, 17.614], [3.459, 10.0, 8.663], [2.886, 1.302, 12.733], [0.466, 3.497, 6.691], [2.461, 7.602, 8.643], [2.072, 2.569, 13.265], [6.526, 1.433, 5.6], [3.834, 6.404, 13.388], [8.234, 2.994, 7.353], [7.525, 10.004, 10.663], [9.153, 5.465, 6.623], [4.831, 4.518, 11.255], [7.729, 1.744, 14.156], [6.089, 9.77, 6.834], [7.115, 1.037, 10.901], [6.988, 2.545, 11.367], [8.081, 5.749, 8.941], [0.125, 9.244, 10.993], [1.849, 3.467, 11.924], [5.876, 3.805, 6.214], [2.914, 3.074, 14.566], [0.135, 7.722, 11.489], [6.049, 5.499, 10.783], [1.954, 4.205, 10.488], [10.291, 7.312, 7.936], [7.688, 7.738, 7.411], [4.943, 3.433, 7.524], [8.964, 2.367, 15.067], [8.811, 6.591, 7.744], [9.366, 3.856, 6.471], [3.839, 0.305, 6.169], [3.964, 8.212, 10.744], [5.399, 0.698, 6.566], [1.306, 9.964, 11.85], [0.264, 5.793, 13.204], [3.539, 4.536, 10.298], [3.715, 5.991, 14.95], [1.021, 6.494, 11.987], [10.43, 6.571, 14.604], [5.242, 8.067, 8.624], [7.703, 3.545, 10.307], [9.638, 5.497, 15.426], [3.756, 8.474, 9.195], [8.5, 3.417, 5.081], [6.584, 8.789, 8.001], [4.043, 9.723, 12.69], [2.509, 6.848, 12.589], [1.533, 9.385, 7.02], [3.312, 3.668, 7.314], [7.314, 9.8, 9.05], [7.591, 2.717, 12.856], [0.505, 9.265, 9.413], [5.182, 1.82, 7.756], [10.456, 1.67, 15.146], [9.841, 8.059, 14.385], [2.521, 10.245, 12.934], [1.046, 8.33, 8.199], [2.105, 9.801, 14.425], [8.277, 9.668, 23.384], [4.779, 0.604, 24.912], [6.447, 4.238, 19.419], [1.405, 0.014, 19.365], [2.976, 1.459, 19.061], [4.714, 5.429, 19.559], [8.212, 9.425, 21.176], [4.784, 9.384, 21.254], [9.996, 2.884, 20.829], [10.024, 5.536, 23.103], [1.272, 4.417, 23.388], [3.027, 0.28, 23.1], [3.025, 5.527, 23.094], [0.694, 2.424, 16.381], [10.027, 0.285, 23.092], [8.44, 1.652, 20.49], [1.251, 5.483, 19.571], [6.527, 7.003, 24.485], [1.275, 0.602, 24.913], [6.785, 7.918, 16.21], [4.716, 0.156, 19.422], [1.272, 3.044, 24.863], [7.753, 0.266, 17.227], [7.849, 0.196, 13.915], [4.772, 3.046, 24.867], [8.224, 5.522, 19.637], [3.024, 3.002, 22.906], [7.679, 2.994, 17.371], [6.473, 2.794, 20.762], [8.274, 5.856, 24.919], [1.286, 6.904, 21.067], [10.018, 6.637, 19.37], [6.397, 1.475, 19.131], [1.248, 4.151, 21.236], [10.025, 8.259, 22.906], [6.526, 8.257, 22.902], [6.468, 8.054, 20.797], [10.026, 7.006, 24.491], [4.776, 5.854, 24.908], [3.076, 9.382, 19.357], [10.027, 3.009, 22.905], [8.273, 4.131, 21.26], [3.027, 7.001, 24.481], [3.026, 8.253, 22.898], [10.028, 1.752, 24.486], [6.528, 0.284, 23.095], [6.527, 1.75, 24.49], [2.992, 2.76, 20.741], [10.007, 4.073, 19.189], [8.277, 0.602, 24.912], [1.276, 9.667, 23.384], [3.026, 1.75, 24.491], [10.002, 8.117, 20.78], [1.444, 5.359, 17.445], [8.276, 8.298, 24.858], [3.019, 7.994, 20.814], [4.775, 8.295, 24.856], [8.278, 3.044, 24.86], [4.776, 4.413, 23.388], [6.527, 5.532, 23.096], [8.276, 4.419, 23.39], [4.718, 1.616, 20.92], [1.06, 1.639, 20.594], [8.215, 6.936, 21.074], [1.278, 8.296, 24.857], [4.777, 9.667, 23.384], [4.737, 4.108, 21.26], [8.084, 0.042, 19.262], [1.278, 5.855, 24.914], [3.029, 4.15, 19.339], [6.521, 3.005, 22.909], [6.374, 2.029, 15.044], [0.612, 2.063, 13.729], [2.944, 6.659, 19.154], [6.363, 1.8, 17.082], [1.552, 10.474, 17.321], [1.005, 9.064, 15.996], [6.421, 9.399, 19.278], [6.572, 6.273, 16.874], [4.773, 0.463, 17.382], [1.357, 7.036, 15.354], [9.615, 4.028, 16.848], [2.683, 8.228, 16.95], [4.994, 3.818, 14.784], [4.798, 2.994, 16.818], [1.28, 9.405, 21.198], [8.372, 9.29, 15.487], [4.74, 6.836, 21.015], [6.496, 5.219, 15.404], [10.071, 8.555, 16.918], [2.806, 6.452, 16.747], [6.477, 6.703, 19.152], [9.981, 9.722, 19.337], [4.382, 4.95, 12.776], [10.266, 0.098, 15.363], [2.928, 1.74, 16.818]]}, "structure_after_r2SCAN": {"cell_angstrom": [10.5, 10.5, 30.0], "elements": "O O Si O Si Si Si O O O O Si O O O O O O O Si O Si O Si O Si Si O O Si O Si O O O O O Si O O Si O Si Si O O Si O O O O Si Si O O O Si O Si O O O O O O O O Si O Si Si O Hf O O Hf O Hf O O Hf O Hf O O O O O Hf Hf O O Hf O O O O Hf O O Hf O O O O O O O Hf Hf O O O O Hf O Hf O Hf Hf O O Hf Hf Hf O O Hf O O Hf O Hf O O O O Hf O Hf O O O O O O Nb O Nb O Nb O O Dy O Dy O O Dy O O O Nb O O O O Dy", "tags": "011100011011011010010101011011011011110001000101111110110001100010011101221111111222212112211211212112111122122121222221122211212222211122112121111111111111111111111111", "positions_angstrom": [[1.367, 3.552, 9.112], [0.935, 5.657, 10.612], [6.905, 4.863, 9.607], [5.241, 3.155, 11.41], [2.68, 0.043, 7.317], [1.785, 3.06, 7.616], [7.221, 2.867, 6.001], [4.791, 7.609, 13.115], [8.979, 9.936, 11.067], [1.906, 1.447, 7.549], [6.309, 9.192, 11.496], [4.809, 8.794, 11.994], [5.672, 4.278, 8.704], [4.138, 6.06, 17.384], [7.688, 5.84, 17.576], [3.459, 10.0, 8.663], [2.588, 1.46, 12.731], [0.466, 3.497, 6.691], [2.461, 7.602, 8.643], [1.762, 2.721, 13.257], [6.526, 1.433, 5.6], [3.583, 6.556, 13.361], [8.234, 2.994, 7.353], [7.408, 10.098, 10.659], [9.153, 5.465, 6.623], [4.708, 4.684, 11.23], [7.357, 1.866, 14.182], [6.089, 9.77, 6.834], [6.92, 1.121, 10.85], [6.799, 2.625, 11.35], [8.081, 5.749, 8.941], [-0.007, 9.324, 10.952], [1.672, 3.642, 11.923], [5.876, 3.805, 6.214], [2.561, 3.21, 14.586], [-0.096, 7.81, 11.453], [5.958, 5.617, 10.738], [1.834, 4.328, 10.465], [10.291, 7.312, 7.936], [7.688, 7.738, 7.411], [4.943, 3.433, 7.524], [8.589, 2.519, 15.075], [8.811, 6.591, 7.744], [9.366, 3.856, 6.471], [3.839, 0.305, 6.169], [3.908, 8.26, 10.754], [5.399, 0.698, 6.566], [1.159, 10.039, 11.814], [-0.021, 5.927, 13.161], [3.405, 4.727, 10.29], [3.336, 6.123, 14.902], [0.784, 6.574, 11.938], [10.043, 6.753, 14.511], [5.242, 8.067, 8.624], [7.614, 3.62, 10.365], [9.2, 5.717, 15.342], [3.756, 8.474, 9.195], [8.5, 3.417, 5.081], [6.584, 8.789, 8.001], [3.872, 9.934, 12.611], [2.271, 6.957, 12.52], [1.533, 9.385, 7.02], [3.312, 3.668, 7.314], [7.314, 9.8, 9.05], [7.326, 2.792, 12.858], [0.505, 9.265, 9.413], [5.182, 1.82, 7.756], [10.099, 1.875, 15.114], [9.453, 8.24, 14.305], [2.329, 10.384, 12.904], [1.046, 8.33, 8.199], [1.866, 9.947, 14.386], [7.677, 9.896, 23.351], [4.179, 0.831, 24.878], [5.88, 4.446, 19.372], [0.849, 0.233, 19.298], [2.436, 1.676, 19.033], [4.147, 5.65, 19.53], [7.637, 9.659, 21.154], [4.202, 9.61, 21.225], [9.43, 3.127, 20.794], [9.424, 5.764, 23.07], [0.672, 4.644, 23.355], [2.427, 0.508, 23.067], [2.425, 5.755, 23.06], [0.297, 2.651, 16.354], [9.427, 0.513, 23.059], [7.885, 1.891, 20.48], [0.684, 5.722, 19.522], [5.926, 7.231, 24.452], [0.674, 0.83, 24.88], [6.356, 8.139, 16.215], [4.161, 0.376, 19.403], [0.672, 3.272, 24.829], [7.29, 0.444, 17.237], [7.452, 0.313, 13.971], [4.171, 3.273, 24.833], [7.672, 5.748, 19.602], [2.424, 3.229, 22.873], [7.252, 3.163, 17.368], [5.907, 3.026, 20.731], [7.674, 6.083, 24.886], [0.708, 7.136, 21.029], [9.449, 6.883, 19.331], [5.866, 1.683, 19.123], [0.673, 4.388, 21.198], [9.425, 8.486, 22.872], [5.925, 8.484, 22.869], [5.893, 8.266, 20.768], [9.426, 7.234, 24.458], [4.176, 6.082, 24.874], [2.515, 9.604, 19.334], [9.427, 3.237, 22.872], [7.696, 4.373, 21.225], [2.427, 7.228, 24.448], [2.426, 8.481, 22.864], [9.427, 1.98, 24.453], [5.927, 0.512, 23.062], [5.927, 1.978, 24.457], [2.415, 2.991, 20.696], [9.455, 4.316, 19.147], [7.677, 0.83, 24.879], [0.676, 9.895, 23.351], [2.426, 1.978, 24.457], [9.437, 8.348, 20.744], [0.917, 5.586, 17.392], [7.675, 8.525, 24.825], [2.448, 8.219, 20.784], [4.175, 8.523, 24.822], [7.678, 3.272, 24.827], [4.175, 4.64, 23.354], [5.927, 5.759, 23.063], [7.676, 4.647, 23.357], [4.153, 1.853, 20.89], [0.47, 1.88, 20.492], [7.647, 7.169, 21.037], [0.678, 8.524, 24.824], [4.177, 9.894, 23.351], [4.151, 4.341, 21.22], [7.531, 0.26, 19.282], [0.678, 6.082, 24.881], [2.465, 4.365, 19.288], [5.921, 3.233, 22.876], [5.995, 2.202, 15.036], [0.274, 2.265, 13.696], [2.394, 6.879, 19.136], [5.92, 1.986, 17.081], [1.141, 10.674, 17.27], [0.674, 9.266, 15.924], [5.86, 9.615, 19.264], [6.069, 6.496, 16.852], [4.289, 0.683, 17.373], [0.974, 7.216, 15.264], [9.152, 4.255, 16.8], [2.301, 8.401, 16.902], [4.632, 3.972, 14.762], [4.388, 3.197, 16.788], [0.702, 9.643, 21.156], [8.026, 9.434, 15.528], [4.176, 7.061, 20.988], [6.065, 5.436, 15.384], [9.759, 8.717, 16.861], [2.326, 6.62, 16.676], [5.926, 6.912, 19.119], [9.423, 9.935, 19.282], [4.23, 5.139, 12.741], [9.945, 0.288, 15.286], [2.5, 1.96, 16.797]]}, "notes_on_the_results": {"known_limit": "Where our DFT code holds a lanthanide's 4f shell in the core, it uses pslibrary's PAW files with an added f projector. That projector was set by agreement with VASP, so a repeat in VASP isn't wholly independent. "}, "run_times": ["melt and quench of 2 cells with the learned potential PET-MAD, 64 runs (168 atoms): 1,987 to 5,715 s each on 4 vCPUs (AMD EPYC, Intel Xeon).", "r²SCAN relaxation in our DFT code, 127 runs (168 atoms): 121 to 622 s each on 16 vCPUs (AMD EPYC, Intel Xeon).", "HSE06 single point in our DFT code, 4 runs (168 atoms): 424 to 1,151 s each on 16 vCPUs (AMD EPYC, Intel Xeon)."]}